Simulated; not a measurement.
{"formula": "V3PtBe8", "space_group": "P3m1", "property": "optical response and colour of a metal", "method": {"name": "r²SCAN", "program": "dft", "known_error": "In our tests on 21 metals, its reflectance near 633 nm missed the measured one by 4 percentage points in the median, but by 19 to 28 in copper, TiN and AuAl₂, and in an earlier test by 38 in VN."}, "notes": ["The spectrum is that of independent particles, without local fields or spin–orbit coupling. The free electrons' damping isn't calculated, but taken as 0.1 eV. The transitions between bands are smeared by 0.1 eV, and their lifetimes, which would smooth peaks and dips, are left out.", "A reflectance is a flat surface's at normal incidence, and the colour is that of its mirror reflection in daylight. They and ε are means over polarisations. The film is free-standing and has that mean ε, and the sunlight is AM1.5G. The sphere is far smaller than the wavelength, and a value for a range is a mean over photon energy.", "These are the figures of the magnetic order that is given, and can change much with that order. The plasma energy and colour can be far off if the moments are false.", "The lowest plasmon is taken as the first energy at which ε₁ rises through zero with an ε₂ under 2, or under 5 if that zero is sharp. The strongest peak of energy loss can lie far higher. Over 8 eV ε₁ often grazes zero, so the plasmon can be many eV wide, and another zero could have counted. Its energy hasn't been tested against measurement.", "The remaining notes are on the crystal's structure and ground state.", "r²SCAN can give a metal moments that are too large, or that the real one lacks, and can choose the wrong order."], "values": {"unscreened_plasma_energy_of_free_electrons_eV": 1.56, "least_unscreened_plasma_energy_over_polarisations_eV": 1.48, "polarisation_of_plasmon_and_onset": "none, as they are those of the mean ε", "lowest_plasmon_eV": 20.59, "interband_onset_eV": null, "reflectance_percent": {"450 nm": 54, "550 nm": 53, "633 nm": 53, "650 nm": 54}, "permittivity_at_633_nm": {"ε1": 6.2, "ε2": 23}, "interband_ε2": {"0.5 eV": 61, "0.75 eV": 46, "1 eV": 37, "1.25 eV": 28, "1.5 eV": 27, "2 eV": 23, "3 eV": 20, "5 eV": 7.4}, "colour_CIELAB": {"L*": 78, "a*": 0, "b*": 0, "C*": 0}, "sunlight_absorbed_by_an_opaque_piece_percent": 44, "daylight_through_a_10_nm_film_percent": 19, "width_of_hyperbolic_range_eV": 0.0, "absorption_of_a_small_sphere_in_water_um2_per_um3": {"400 to 700 nm": 11, "700 to 1350 nm": 3.9}, "mean_interband_ε2_from_800_to_2500_nm": 38}, "structure": {"cell": {"a": 4.344, "c": 7.15}, "sites": [["V", "1a", 0, 0, 0], ["V", "1a", 0, 0, 0.3639], ["V", "1b", "1/3", "2/3", 0.4897], ["Pt", "1b", "1/3", "2/3", 0.8606], ["Be", "1c", "2/3", "1/3", 0.4358], ["Be", "1c", "2/3", "1/3", 0.9325], ["Be", "3d", 0.4981, 0.5019, 0.183], ["Be", "3d", 0.836, 0.164, 0.68]], "relaxed_in": "r²SCAN", "starting_structure": "a guess, made by putting other elements into another crystal's structure, and relaxing or resizing it with learned potentials"}, "ground_state": {"method": "r²SCAN", "program": "dft", "energy_above_hull_meV_per_atom": 0, "magnetic_order": "ferrimagnetic"}, "notes_on_the_results": {"notes": ["The free electrons' plasma energy is 1.56 eV (1.6 across c and 1.5 along c). The mean ε₁ first rises through zero at 6.81 eV, but with an ε₂ of 5.4 that is too damped to count as a plasmon. The lowest zero that is sharp, or has little loss, is the plasmon at 20.59 eV.", "The mean ε₂ of the transitions between bands is already over 1 at 0.3 eV, the lowest energy that is looked at, so no onset is given. A clear window, in which it stays under 1 just above the plasmon, is looked for only where the plasmon lies under 5 eV.", "At 633 nm, depending on the polarisation, it reflects 54% across c and 51% along c, a contrast of 4 points by the unrounded values.", "The absorption of a small sphere of it in water has no strong, clear peak between 0.5 and 5 eV, but rises to 70 μm² per μm³ by 5 eV. The sphere's plasmon needs ε₁ near −3.5 and a small ε₂.", "From 7.40 eV to 7.78 eV, ε₁ is negative for one polarisation and positive for another, and that is the widest of several such stretches. But to count as hyperbolic it has to be larger in size than ε₂ in both, and no such range is 0.05 eV wide. Within that stretch it comes nearest at 7.52 eV, where ε is 0.64 + 6.4i across c and −0.80 + 7.6i along c."]}, "run_times": {"this_property": ["r²SCAN single point with independent-particle optics (12 atoms, 972 k-points, 99 bands, k·p interpolation between the k-points, spin-polarised): 48 s on 16 vCPUs (Intel Xeon)."]}}